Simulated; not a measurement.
{"formula": "GeAs4Se7", "space_group": "P-3m1", "property": "dielectric response", "method": {"name": "r²SCAN perturbation theory for the field, and r²SCAN+rVV10 finite displacements for the vibrations, at 0 K", "program": "dft", "known_error": "In our tests against measurements, in r²SCAN, electronic permittivities of main-group and closed-shell compounds were typically 4% too high (65 crystals)."}, "notes": ["In our tests on crystals that have gaps under 1.5 eV and no Pb or Bi, the electronic permittivity was up to 40% off.", "The indices and the reflectance, at normal incidence, hold well below the gap and above the vibrations, and the polarisability is by Clausius and Mossotti's relation. A single permittivity is a mean over directions, and the single index and the reflectance follow from the mean electronic permittivity. The principal indices are listed lowest first, and the birefringence is their spread.", "Tensors have x along a and y in the plane of a and b, and a Born tensor is that of the atom at its site's listed position, with a row for each direction of the field. An element's sites are numbered in the structure's order.", "The listed frequencies are harmonic, at Γ and transverse, with each degenerate set given once, and a negative one is imaginary. Stability away from Γ wasn't calculated."], "caution": "Some of these results are doubtful; see the notes after them.", "values": {"static_permittivity": null, "electronic_permittivity": 30.5, "ionic_permittivity": null, "refractive_index": 5.53, "principal_refractive_indices": [4.196, 6.083, 6.083], "birefringence": 1.886, "reflectance_below_the_gap": 0.481, "electronic_polarisability_Å3_per_formula_unit": 59.5, "static_permittivity_tensor": null, "electronic_permittivity_tensor": [[37.0, 0, 0], [0, 37.0, 0], [0, 0, 17.6]], "born_charges_e": [{"site": "Ge", "mean": 5.25, "tensor": [[6.34, 0, 0], [0, 6.34, 0], [0, 0, 3.08]]}, {"site": "As1", "mean": 7.17, "tensor": [[9.55, 0, 0], [0, 9.55, 0], [0, 0, 2.4]]}, {"site": "As2", "mean": 6.51, "tensor": [[8.57, 0, 0], [0, 8.57, 0], [0, 0, 2.38]]}, {"site": "Se1", "mean": -5.22, "tensor": [[-6.1, 0, 0], [0, -6.1, 0], [0, 0, -3.45]]}, {"site": "Se2", "mean": -4.62, "tensor": [[-6.52, 0, 0], [0, -6.52, 0], [0, 0, -0.83]]}, {"site": "Se3", "mean": -3.87, "tensor": [[-5.5, 0, 0], [0, -5.5, 0], [0, 0, -0.62]]}, {"site": "Se4", "mean": -5.2, "tensor": [[-6.22, 0, 0], [0, -6.22, 0], [0, 0, -3.15]]}], "infrared_active_frequencies_cm-1": [-53, 2, 29, 51, 84, 126, 147, 149, 164, 184, 229, 238], "permittivity_that_each_adds": null, "other_optical_frequencies_cm-1": [39, 62, 69, 98, 118, 145, 148, 164, 246, 252], "highest_polar_longitudinal_frequency_cm-1": 238}, "structure": {"cell": {"a": 3.799, "c": 21.958}, "sites": [["Ge", "1a", 0, 0, 0], ["As", "2d", "1/3", "2/3", 0.1562], ["As", "2d", "1/3", "2/3", 0.4207], ["Se", "1b", 0, 0, 0.5], ["Se", "2c", 0, 0, 0.2211], ["Se", "2d", "1/3", "2/3", 0.6451], ["Se", "2d", "1/3", "2/3", 0.9245]], "relaxed_in": "r²SCAN+rVV10", "starting_structure": "a calculated one from the Alexandria database"}, "ground_state": {"method": "r²SCAN+rVV10", "program": "dft", "energy_above_hull_meV_per_atom": 59, "magnetic_order": "none"}, "notes_on_the_results": {"notes": ["The least direct gap is only 0.53 eV in r²SCAN, whose gaps are usually too narrow, so the electronic permittivity and the figures that follow from it may be too large. In our tests r²SCAN's ε∞ was 7% above measurement in GaAs, but 29% in Cu₂O, whose band edge has d states.", "The static permittivity is too unsure to count as a result. A vibration at Γ is imaginary, at 53i cm⁻¹, so in r²SCAN+rVV10 the crystal would distort, unless zero-point motion or heat holds it. The ions' response holds only at a minimum. Moving the atoms along the vibration at 53i cm⁻¹ would lower the space group to Cm or C2, or further, depending on how its components are combined. From the electrons and the real vibrations alone, the static permittivity would be 11626 in the plane of a and b and 22.7 along c, with a mean of 7758.", "The lowest optical vibration's kinetic energy is 49% As, 39% Se and 13% Ge, and the highest one's 62% As and 38% Se.", "By site, the lowest vibration's kinetic energy is 42% As1, 19% Se4, 13% Ge and 11% Se2.", "The structure's symmetry forbids piezoelectricity.", "The remaining notes are on the crystal's structure and ground state.", "At its size, the gap in r²SCAN+rVV10 is typically 20 to 40% too narrow, by our tests, and can be under half the real one."]}, "run_times": {"this_property": ["r²SCAN+rVV10 finite-difference Γ-point phonons with their ground state (12 atoms, 200 k-points): 1.7 min on 16 vCPUs (AMD EPYC).", "r²SCAN DFPT permittivity and Born charges with their ground state (12 atoms, 200 k-points, 1,600-point k-mesh for the density and further k-points of its own for the field's response): 2.5 min on 16 vCPUs (AMD EPYC).", "Together these used 67 vCPU-minutes."]}}